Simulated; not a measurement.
{"property": "capture of carriers at a defect's level", "host": "silicon", "formula": "Si", "space_group": "Fd-3m", "defect": "Bi on a site of Si next to Pt on a site of Si", "symbol": "Bi_Si–Pt_Si", "level": "(0/-1)", "series": ["Capture at the levels of Bi_Si–Pt_Si in silicon", "Capture at the (0/-1) level of Bi_Si in silicon, alone and with a neighbouring defect", "Capture at the (0/-1) level of Pt_Si in silicon, alone and with a neighbouring defect"], "method": "Every value is calculated by DFT, and not measured, in our plane-wave PAW DFT code. Each is under its method's name: the screened hybrid HSE06; DD-r²SCAN, which is r²SCAN with a share of 1/ε∞ = 0.089 of unscreened exact exchange; the middle-range hybrid HISS; or plain r²SCAN, whose gap is too narrow. The cell has 216 sites, on r²SCAN's lattice, with a shifted 2×2×2 k-mesh and smooth cutoffs centred on 330 eV (HSE06 and HISS) and 570 eV (DD-r²SCAN and r²SCAN). Each charge's start came from a search of many sites, shapes and spins in r²SCAN and HSE06, on an earlier build. HSE06 relaxed those starts. To find two states that a downhill path joins, one charge's structure is then given the other charge and relaxed. Each method relaxed both states at those spins, and followed each along the line through the minima, with closed shells kept unpolarised. Lower electronic states were searched for at both minima's structures, and not at the other points. The points take a looser SCF tolerance than the default, which moved a test's energy by under 0.2 meV. Where the carrier leaves its orbital on the defect, the difference of the two curves is extended as a straight line. Levels have Kumagai and Oba's correction (Phys. Rev. B 89, 195205), and count from that method's own band edges. Cross-sections follow Alkauskas, Yan and Van de Walle (Phys. Rev. B 90, 075202), on each method's anharmonic curves. All take HSE06's electron–phonon coupling with the bands within 26 meV of the edge, uncorrected for the cell's charge, and a point charge's Sommerfeld factor at HSE06's harmonic mean mass. That analysis is by our own code. There is no spin–orbit coupling, dispersion term, vibrational entropy or narrowing of the gap by vibrations.", "lab_check": {"result": "This kind missed most of the marks that were set before it was compared with measurements. Only its levels passed. The figures are HSE06's, mostly for Si, Ge and GaN, and no gate oxide or silicon nitride was checked.", "levels": "Passed in HSE06 and DD-r²SCAN, and missed in the other two. 55 of 57 were found, and missed by 0.13 eV on average (10% of the gap), and by up to 0.67. DD-r²SCAN's missed by 0.13, HISS's by 0.18 and r²SCAN's by 0.28. Differences within a host missed by 0.14 eV, which is 90% of their mean size, though those over 0.2 eV had the right sign in 93% of pairs. The only three in oxides (Ga₂O₃ and ZnO) were all about 0.4 eV too shallow (34 to 71% of their depth). HSE06's gaps of GaN and AlN are 8% too narrow, and the other hybrids' 5 to 16% too wide. Oxides' gaps may be further off.", "relaxation_energies": "Missed. 20 were too large by 0.17 eV on average (53% of the measured mean), as an offset and not a factor, and the other hybrids' were larger still. In GaN about 0.07 eV of that comes from how the measured ones are defined. Changes within a host were good to 28%, and those over 0.1 eV had the right sign in 96% of pairs. Ten phonon energies were 37% too low, largely as they leave out the ions beyond the cell.", "light": "Missed. All 16 energies were too low, by 0.45 eV on average (17%; DD-r²SCAN's missed by 12% and HISS's by 11%) and by up to 1.3 in ZnO, though changes over 0.2 eV within a host all had the right sign. Ten widths in GaN were within 11% on average, but their order was unreliable.", "cross_sections": "Missed badly. 30 of 44 got a value. The 16 that release under three times their relaxation energy were off by a median factor of 10, and by up to 10⁵. The other 14 were off by a median factor of about 6,000, and by up to 10¹⁰ or more, nearly all too low, as were all 7 at attractive centres.", "barriers": "Missed. The cross-sections' own had a value for only 11, which missed by 0.02 eV on average, or as much as their size. Of the 16 classical barriers on the curves, 8 were under 0.1 eV, and the rest were 0.12 to 2.3 eV. So a high barrier or a small cross-section here doesn't show that the real capture is slow."}, "known_error": "A random sample, of 69 levels of 25 defects, was repeated in HSE06 in a cell about twice as large, at one k-point. In gaps over 2 eV the levels moved by 0.3% of the gap on average, the relaxation energies by 1.5% of their mean and the barriers by 5% of theirs. In narrower gaps those were 1.3%, 7% and 27%, the last mostly in a few cases. Cross-sections typically moved under twofold, but at worst by over 10⁵ (in Ge). By the later, fuller set of those repeats, about one in nine distances between the minima, and one in seven Huang–Rhys factors, moved by 10% or more. Searching 26 crossings in all coordinates changed their barriers by about 20% of their mean, and lowered 5 by over 0.1 eV. In a small cell, VASP's HSE06 repeated 172 sums of the two relaxation energies to 0.3% of their mean in the wider gaps, and to 0.5% in the narrower. In one more it ended in another electronic state, and was 55% higher. A barrier that rests on an extended curve is rough. Searching 61 defects again, with three times the random moves, found a lower state at 7 of their 183 stable charges (4%).", "definitions": "Q is the mass-weighted distance along the straight line from the higher charge's minimum (x = 0) to the lower's (x = 1). A charge's relaxation energy is its energy at the other's structure above its own minimum. Its phonon energy is from the cell's curvature along Q about that minimum, and its Huang–Rhys factor counts the phonons in its relaxation. A barrier on the curves is the least classical energy at which the two states meet, with the carrier at its band's edge. Tunnelling or a crossing off the line can make a real activation energy far lower, and a repulsive centre's field adds to it. Marcus's is (released − λ)²/4λ, for the mean relaxation energy λ, where the two are within twofold. A capture is inverted if it releases more than the final charge's relaxation energy. Light's energies are vertical ones, between the level and that band's edge. They're given where they lie in the gap and both charges keep the carrier on the defect, and don't show that it glows. A width is at half height, for a Gaussian. It takes one vibration along the line for all those in the cell, and so is narrower than they would give wherever soft and stiff ones both take part. A cross-section is for direct capture by many phonons alone, into one final structure, and is the coefficient over √(3kT/m), with the density-of-states mass. It leaves out capture through excited or hydrogen-like states, other vibrations, Auger capture and light, so a real one can be far larger. The carrier is taken to be in its band, though many oxides trap holes by themselves. A host's atom between the sites, with an empty site beside it, has sometimes just swung aside by about 1 Å, with its bonds whole. A small v is a vacancy.", "notes_with_values_in_HSE06_unless_they_name_another_method": ["Some of these results are doubtful; see the notes after them."], "band_gap_eV": {"HSE06": 1.14, "DD-r²SCAN": 1.15, "HISS": 1.42, "r²SCAN": 0.77}, "level_above_valence_band_eV": {"HSE06": 0.87, "DD-r²SCAN": 0.88, "HISS": 1.06, "r²SCAN": 0.67}, "distance_between_the_minima_u½Å": {"HSE06": 1.46, "DD-r²SCAN": 1.38, "HISS": 1.27, "r²SCAN": 1.56}, "longest_move_of_an_atom_Å": {"HSE06": 0.08, "DD-r²SCAN": 0.07, "HISS": 0.08, "r²SCAN": 0.07}, "states": [{"charge": 0, "net_spin_μB": 1, "structure_in_HSE06": "One Bi lies on a 4-fold site of Si, with 3 Si at 2.62 to 2.63 Å and 1 Pt at 2.65 Å. One Pt lies 0.45 Å from a 4-fold site of Si, with 3 Si at 2.31 to 2.32 Å and 1 Bi at 2.65 Å. Those two atoms are 2.65 Å apart.", "relaxation_energy_eV": {"HSE06": 0.08, "DD-r²SCAN": 0.07, "HISS": 0.09, "r²SCAN": 0.06}, "phonon_energy_meV": {"HSE06": 17, "DD-r²SCAN": 18, "HISS": 22, "r²SCAN": 15}, "Huang_Rhys_factor": {"HSE06": 4.4, "DD-r²SCAN": 4.0, "HISS": 4.2, "r²SCAN": 4.2}}, {"charge": -1, "net_spin_μB": 0, "structure_in_HSE06": "One Bi lies on a 4-fold site of Si, with 3 Si at 2.61 to 2.62 Å and 1 Pt at 2.66 Å. One Pt lies 0.48 Å from a 4-fold site of Si, with 3 Si at 2.29 to 2.30 Å and 1 Bi at 2.66 Å. Those two atoms are 2.66 Å apart.", "relaxation_energy_eV": {"HSE06": 0.08, "DD-r²SCAN": 0.07, "HISS": 0.08, "r²SCAN": 0.06}, "phonon_energy_meV": {"HSE06": 17, "DD-r²SCAN": 18, "HISS": 21, "r²SCAN": 15}, "Huang_Rhys_factor": {"HSE06": 4.4, "DD-r²SCAN": 4.0, "HISS": 4.0, "r²SCAN": 4.1}}], "electron_capture": {"reaction": "Bi_Si–Pt_Si(0) + e⁻ → Bi_Si–Pt_Si(-1)", "centre": "neutral", "energy_released_eV": {"HSE06": 0.27, "DD-r²SCAN": 0.27, "HISS": 0.36, "r²SCAN": 0.1}, "barrier_rests_on_an_extended_curve_in": "HSE06, DD-r²SCAN and HISS", "barrier_on_the_curves_eV": {"HSE06": 0.15, "DD-r²SCAN": 0.18, "HISS": 0.31, "r²SCAN": 0.01}, "Marcus's_barrier_eV": {"HSE06": 0.12, "DD-r²SCAN": 0.15, "HISS": 0.21, "r²SCAN": 0.01}, "emitted_light_eV": {"HSE06": 0.19, "DD-r²SCAN": 0.2, "HISS": 0.27}, "its_width_at_0_K_eV": {"HSE06": 0.08, "DD-r²SCAN": 0.08, "HISS": 0.09}, "absorbed_light_that_frees_the_carrier_eV": {"HSE06": 0.34, "DD-r²SCAN": 0.34, "HISS": 0.45, "r²SCAN": 0.16}, "doubts_on_the_cross_section": "In HSE06 the capture releases over three times its relaxation energy, where one vibration gives far too little, and other routes usually take over.", "direct_multiphonon_cross_section_at_300_K_cm²": {"HSE06": 8.1e-17, "DD-r²SCAN": 3.9e-17, "HISS": 1.9e-18, "r²SCAN": 3.2e-15}, "its_range_among_the_hybrids_in_decades": 1.6, "in_HSE06": {"coupling_eV_per_u½Å": 0.0081, "coupling_taken_at": "Bi_Si–Pt_Si(-1)", "Sommerfeld_factor_at_300_K": 1.0, "coefficient_at_300_K_cm³_per_s": 1.7e-09, "cross_section_cm²": {"150 K": 1.2e-17, "450 K": 2.2e-16}, "its_activation_energy_near_300_K_eV": 0.07}}, "hole_capture": {"reaction": "Bi_Si–Pt_Si(-1) + h⁺ → Bi_Si–Pt_Si(0)", "centre": "attractive", "energy_released_eV": {"HSE06": 0.87, "DD-r²SCAN": 0.88, "HISS": 1.06, "r²SCAN": 0.67}, "barrier_rests_on_an_extended_curve_in": "HSE06, DD-r²SCAN, HISS and r²SCAN", "barrier_on_the_curves_eV": {"HSE06": 2.3, "DD-r²SCAN": 2.43, "HISS": 2.48, "r²SCAN": 1.68}, "Marcus's_barrier_eV": {"HSE06": 2.1, "DD-r²SCAN": 2.3, "HISS": "over 2.5", "r²SCAN": 1.54}, "emitted_light_eV": {"HSE06": 0.8, "DD-r²SCAN": 0.8, "HISS": 0.97, "r²SCAN": 0.61}, "its_width_at_0_K_eV": {"HSE06": 0.08, "DD-r²SCAN": 0.08, "HISS": 0.11, "r²SCAN": 0.07}, "absorbed_light_that_frees_the_carrier_eV": {"HSE06": 0.95, "DD-r²SCAN": 0.95, "HISS": 1.15, "r²SCAN": 0.73}, "doubts_on_the_cross_section": "In HSE06 the capture releases over three times its relaxation energy, where one vibration gives far too little, and other routes usually take over. An attractive centre often captures much faster through its hydrogen-like states.", "direct_multiphonon_cross_section_at_300_K_cm²": {"HSE06": "under 1e-24", "DD-r²SCAN": "under 1e-24", "HISS": "under 1e-24", "r²SCAN": "under 1e-24"}, "in_HSE06": {"coupling_eV_per_u½Å": 0.0064, "coupling_taken_at": "Bi_Si–Pt_Si(0)", "Sommerfeld_factor_at_300_K": 6.9}}, "agreement_between_methods": {"the_level_lies": {"in the gap's upper half": "HSE06, DD-r²SCAN, HISS and r²SCAN"}, "the_lower_barrier_on_the_curves_is": {"the electron's": "HSE06, DD-r²SCAN, HISS and r²SCAN"}, "the_electron's_capture_is": {"inverted": "HSE06, DD-r²SCAN, HISS and r²SCAN"}, "the_hole's_capture_is": {"inverted": "HSE06, DD-r²SCAN, HISS and r²SCAN"}, "range_of_λ_among_the_hybrids_as_percent_of_its_mean": 21}, "atoms_in_HSE06": {"orbital_that_takes_the_carrier": "By Löwdin's projections at x = 0.5 and one k-point, which can make like atoms differ, it has 23% on Bi1 (mostly p) and 22% on Pt1 (mostly d), and 8% on the half of the atoms that is furthest from the defect.", "bonds_and_near_distances_that_change_most_Å_from_0_to_-1": ["Si10–Si3 2.346 → 2.318", "Si7–Si2 2.349 → 2.323", "Si3–Pt1 2.316 → 2.292", "Si11–Si5 2.337 → 2.315", "Si9–Si2 2.377 → 2.398", "Si1–Si8 2.342 → 2.323"], "columns": "atom | place at x = 0, in Å from the defect's middle | move to x = 1, in Å | moments at x = 0 and 1, in μB", "nearest_atoms": ["Bi1 | 0.72 -0.73 0.84 | -0.01 -0.02 -0.04 | 0.15 0.00", "Pt1 | -0.72 0.73 -0.84 | -0.03 0.00 -0.02 | 0.26 0.00", "Si1 | -2.17 -0.84 -1.72 | -0.01 0.00 -0.03 | 0.02 0.00", "Si2 | 0.89 2.11 -1.76 | -0.07 0.04 0.02 | 0.04 0.00", "Si3 | -1.95 1.86 0.77 | 0.01 0.06 -0.06 | 0.04 0.00", "Si4 | 2.28 0.70 2.40 | -0.01 -0.05 -0.01 | 0.03 0.00", "Si5 | 2.28 -2.30 -0.57 | 0.02 -0.03 0.04 | 0.04 0.00", "Si6 | -0.72 -2.29 2.39 | 0.04 -0.01 0.01 | 0.04 0.00", "Si7 | -0.56 3.31 -3.17 | 0.00 0.03 -0.01 | 0.04 0.00", "Si8 | -3.36 0.54 -3.18 | 0.00 -0.01 0.00 | 0.03 0.00", "Si9 | 2.12 0.61 -3.14 | -0.04 0.01 0.05 | 0.00 0.00", "Si10 | -3.33 3.28 -0.48 | -0.02 0.04 0.01 | 0.03 0.00", "Si11 | 3.54 -3.57 0.93 | 0.03 -0.03 0.01 | 0.02 0.00"]}, "curves_in_HSE06": {"columns": "x | Q in u½Å | the cell's energy in eV above its own minimum, of Bi_Si–Pt_Si(0) | of Bi_Si–Pt_Si(-1). Brackets mark a point that the curve leaves out, as one charge's electrons are changing their state there or before it, and a dash one that wasn't obtained.", "points": ["-5.89 | -8.60 | 2.614 | –", "-4.34 | -6.34 | 1.407 | (1.839)", "-2.81 | -4.10 | 0.593 | (0.965)", "-1.35 | -1.98 | 0.140 | 0.401", "0.00 | 0.00 | 0.000 | 0.075", "0.25 | 0.37 | 0.005 | 0.043", "0.50 | 0.73 | 0.019 | 0.019", "0.75 | 1.10 | 0.043 | 0.005", "1.00 | 1.46 | 0.075 | 0.000", "2.35 | 3.44 | (0.382) | 0.143", "3.76 | 5.50 | – | 0.605", "5.18 | 7.57 | – | 1.402", "6.68 | 9.75 | – | 2.597"]}, "host_crystal": {"primitive_cell_Å": ["0.0000 2.7221 -2.7221", "-2.7221 -2.7221 0.0000", "0.0000 2.7221 2.7221"], "supercell_matrix": [[-3, -6, -3], [-3, 0, 3], [-3, 0, -3]], "nearest_image_Å": 16.3, "means_over_directions_in_HSE06": {"optical_permittivity": 11.22, "static_permittivity": 11.2}, "masses_of_one_band_and_valley_in_HSE06": {"electron": {"density_of_states": 0.32, "harmonic_mean": 0.26}, "hole": {"density_of_states": 0.57, "harmonic_mean": 0.22}}}, "notes_on_the_results": {"notes_with_values_in_HSE06_unless_they_name_another_method": ["In the search for starts Bi_Si–Pt_Si(0) had another spin within 0.1 eV, so its spin is undecided.", "This Bi_Si–Pt_Si(-1) lies 0.05 eV above the lowest that was found at that charge. The level between the two charges' lowest states is at 0.82 eV from the valence band's edge.", "When the lowest Bi_Si–Pt_Si(-1) was given a hole, it relaxed to a state 0.10 eV above the lowest Bi_Si–Pt_Si(0)."]}, "run_times": ["HSE06 relaxation and search for lower electronic states in our DFT code, 4 runs (216 atoms): 30 to 80 s each on one H100.", "HSE06 in our DFT code: both charges' relaxations, the points of both curves, and the searches for lower electronic states (216 atoms): 309 s on one H100.", "HSE06 relaxation of the perfect supercell, and band edges in the primitive cell, in our DFT code (216 atoms): 14 s on one H100.", "HSE06 electron–phonon couplings with the band edges in our DFT code (216 atoms): 268 s on one H100.", "DD-r²SCAN in our DFT code: both charges' relaxations, the points of both curves, and the searches for lower electronic states (216 atoms): 1,075 s on one H100.", "DD-r²SCAN relaxation of the perfect supercell, and band edges in the primitive cell, in our DFT code (216 atoms): 26 s on one H200.", "HISS in our DFT code: both charges' relaxations, the points of both curves, and the searches for lower electronic states (216 atoms): 386 s on one H100.", "HISS relaxation of the perfect supercell, and band edges in the primitive cell, in our DFT code (216 atoms): 37 s on one H200.", "r²SCAN in our DFT code: both charges' relaxations, the points of both curves, and the searches for lower electronic states (216 atoms): 5,507 s on 32 vCPUs (AMD EPYC 9755).", "r²SCAN relaxation of the perfect supercell, and band edges in the primitive cell, in our DFT code (216 atoms): 57 s on 32 vCPUs (AMD EPYC)."]}